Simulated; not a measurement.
{"material": "amorphous Ti₀.₇Ge₀.₃O₂ on InGaP₂", "family": "amorphous insulators on silicon, germanium and other cubic channels", "design": {"channel": "InGaP2", "host": "Ti", "guest": "Ge", "share": 0.3, "nitrogen": 0}, "what": "one periodic stack of amorphous Ti₀.₇Ge₀.₃O₂ and InGaP₂(001), with two interfaces", "formula": "Ga24In24Ti32Ge14O104P40", "method": "A stack is periodic, with two abrupt interfaces on InGaP₂(001), and has no native oxide, interlayer, hydrogen or fixed charge. Both of the channel's faces end in Ga and In. The insulator has just enough extra anions to take the electrons of the faces' cut bonds. The channel is an unstrained, ordered cell of eight atoms, and not a random alloy. The insulator was melted and quenched between the faces by the learned potential PET-MAD, with every mass set to 25 u, under restraints that keep the channel whole, its back bonds free of anions, the anions apart and the film unpolarised. Then r²SCAN relaxed it for up to about eight steps at one k-point, with the channel's inner planes held, and lined up the two sides by the potentials at their atoms. The insulator's edges are medians over 6 cells of the glass alone, which PET-MAD quenched and r²SCAN relaxed. They are from PBE0 with 1/ε∞ of exact exchange, in one snapshot of PET-MAD's zero-point and 300 K vibrations. The channel's edges are HSE06's at r²SCAN's lattice, with the valence edge raised as spin–orbit coupling raises r²SCAN's. The code is our DFT code, but for the channel's lattice and spin–orbit shift and the glass's ε∞, which are VASP's.", "check_against_measurements": {"summary": "This method failed its check, against internal photoemission from one group on 12 channels and photoemission from seven groups on silicon. Between channels, a change in the insulator's conduction edge over the channel's valence edge was 0.68 eV off (root mean square), where 0.5 was allowed and predicting no change gives 0.70. A change of insulator was 0.69 eV off for electrons, against 0.64, and 0.87 for holes, against 0.92. Without silica, both were about twice as far off as predicting no change. Against internal photoemission, the conduction edges of insulators other than silica lay 0.5 eV too low on silicon, on average, and 0.5 eV too high on germanium. Barriers for holes were 0.7 eV too high on average, and Al₂O₃'s and HfO₂'s on silicon 0.9 to 2.3 eV too high. Nine of the alloy channels weren't compared, SiGe among them. The channel's gap, which the barrier for electrons subtracts, is unchecked, as are the density, the permittivity and the bonds.", "properties": {}}, "caveats": ["The potential feels no long-range field, and it sets where the ions near the interface end up, and so the interface's dipole. Melting eight pairs again in r²SCAN moved their mean barriers by up to 0.7 eV, and the standard errors leave that out.", "A stack has a gap if r²SCAN gives it over 0.3 eV at its one k-point. The others are averaged in, and the mean is unsound if they are the majority.", "By our own rule, a cell is partly crystallised if its cations' strongest Bragg peak is over half a perfect crystal's. Glassy ones have 0.15 to 0.4 of it, and some lie between.", "The hybrid's gaps of these glasses can miss those of real films by about 2 eV either way. Silica's is 9.9 eV against a measured 8.9 (Afanas'ev and Stesmans, 2000)."], "this_stack": {"electron_barrier_ev": 1.362, "hole_barrier_ev": 2.45, "r2scan_gap_at_one_k_point_ev": 0.153}, "mean_of_all_stacks": {"electron_barrier_ev": 1.131, "hole_barrier_ev": 2.682, "percent_with_a_gap": 70.0}, "partly_crystallised": false, "strongest_bragg_peak_of_the_cations": 0.244, "mean_atom_of_the_channel_faces": {"bonds_to_insulator_anions": 2.312, "bonds_to_insulator_cations": 0.188, "bonds_along_the_face": 0.0, "share_with_under_four_bonds": 0.0}, "largest_force_left_ev_angstrom": 0.119, "quench_ps": 14.1, "structure_from_learned_potential": {"lattice_angstrom": [[11.355, 0.0, 0.0], [0.0, 11.355, 0.0], [0.0, 0.0, 33.191]], "sites_fractional": [["Ga", 0.012, 0.0017, 0.4187], ["In", 0.2679, 0.2575, 0.4402], ["Ga", 0.9725, 0.4957, 0.4234], ["In", 0.2133, 0.7125, 0.4272], ["Ga", 0.5266, 0.0343, 0.4302], ["In", 0.7521, 0.2666, 0.441], ["Ga", 0.4973, 0.5019, 0.4207], ["In", 0.7103, 0.7077, 0.4323], ["P", 0.1183, 0.3697, 0.3909], ["P", 0.3866, 0.1356, 0.3874], ["P", 0.1216, 0.8666, 0.3817], ["P", 0.3762, 0.628, 0.3817], ["P", 0.6169, 0.367, 0.3858], ["P", 0.8807, 0.1322, 0.3885], ["P", 0.612, 0.8724, 0.39], ["P", 0.8698, 0.6293, 0.3819], ["Ga", 0.0013, 0.2489, 0.3452], ["In", 0.2583, 0.0059, 0.3434], ["Ga", 0.9939, 0.7468, 0.3412], ["In", 0.2443, 0.4918, 0.3428], ["Ga", 0.5005, 0.2508, 0.343], ["In", 0.7492, 0.9978, 0.3461], ["Ga", 0.499, 0.7551, 0.3435], ["In", 0.7439, 0.494, 0.3419], ["P", 0.1144, 0.125, 0.2993], ["P", 0.3856, 0.375, 0.2993], ["P", 0.1144, 0.625, 0.2993], ["P", 0.3856, 0.875, 0.2993], ["P", 0.6144, 0.125, 0.2993], ["P", 0.8856, 0.375, 0.2993], ["P", 0.6144, 0.625, 0.2993], ["P", 0.8856, 0.875, 0.2993], ["Ga", 0.0, 0.0, 0.2566], ["In", 0.25, 0.25, 0.2566], ["Ga", 0.0, 0.5, 0.2566], ["In", 0.25, 0.75, 0.2566], ["Ga", 0.5, 0.0, 0.2566], ["In", 0.75, 0.25, 0.2566], ["Ga", 0.5, 0.5, 0.2566], ["In", 0.75, 0.75, 0.2566], ["P", 0.1144, 0.375, 0.2138], ["P", 0.3856, 0.125, 0.2138], ["P", 0.1144, 0.875, 0.2138], ["P", 0.3856, 0.625, 0.2138], ["P", 0.6144, 0.375, 0.2138], ["P", 0.8856, 0.125, 0.2138], ["P", 0.6144, 0.875, 0.2138], ["P", 0.8856, 0.625, 0.2138], ["Ga", 0.0, 0.25, 0.1711], ["In", 0.25, 0.0, 0.1711], ["Ga", 0.0, 0.75, 0.1711], ["In", 0.25, 0.5, 0.1711], ["Ga", 0.5, 0.25, 0.1711], ["In", 0.75, 0.0, 0.1711], ["Ga", 0.5, 0.75, 0.1711], ["In", 0.75, 0.5, 0.1711], ["P", 0.1144, 0.125, 0.1283], ["P", 0.3856, 0.375, 0.1283], ["P", 0.1144, 0.625, 0.1283], ["P", 0.3856, 0.875, 0.1283], ["P", 0.6144, 0.125, 0.1283], ["P", 0.8856, 0.375, 0.1283], ["P", 0.6144, 0.625, 0.1283], ["P", 0.8856, 0.875, 0.1283], ["Ga", 0.001, 0.0001, 0.0874], ["In", 0.247, 0.2551, 0.085], ["Ga", 0.0076, 0.4944, 0.0865], ["In", 0.2537, 0.7463, 0.0853], ["Ga", 0.4995, 0.0029, 0.0849], ["In", 0.7467, 0.2531, 0.086], ["Ga", 0.4948, 0.5093, 0.0848], ["In", 0.7458, 0.7505, 0.0834], ["P", 0.1213, 0.3844, 0.0408], ["P", 0.391, 0.1349, 0.0433], ["P", 0.1359, 0.8952, 0.046], ["P", 0.3753, 0.6241, 0.0377], ["P", 0.627, 0.3989, 0.0457], ["P", 0.8824, 0.1207, 0.0477], ["P", 0.6064, 0.8786, 0.0395], ["P", 0.896, 0.6215, 0.045], ["Ga", 0.0029, 0.2437, 0.0062], ["In", 0.2382, 0.0427, 0.9963], ["Ga", 0.0128, 0.7683, 0.0139], ["In", 0.2629, 0.4878, 0.9852], ["Ga", 0.5014, 0.2791, 0.0084], ["In", 0.7647, 0.9907, 0.0016], ["Ga", 0.4698, 0.7745, 0.9961], ["In", 0.7886, 0.4876, 0.9968], ["O", 0.0481, 0.7236, 0.9611], ["O", 0.2857, 0.6581, 0.4801], ["O", 0.6699, 0.2872, 0.8886], ["O", 0.7066, 0.8987, 0.6659], ["O", 0.3806, 0.8907, 0.9695], ["O", 0.2539, 0.5276, 0.6409], ["O", 0.3618, 0.5049, 0.5457], ["O", 0.3328, 0.2952, 0.8149], ["O", 0.0243, 0.047, 0.8672], ["O", 0.7801, 0.9932, 0.8653], ["Ti", 0.3092, 0.8755, 0.6995], ["Ti", 0.1838, 0.9645, 0.8492], ["O", 0.3744, 0.8055, 0.7493], ["O", 0.7064, 0.4305, 0.9436], ["Ti", 0.2109, 0.0667, 0.6356], ["O", 0.0722, 0.8774, 0.8203], ["O", 0.1064, 0.0833, 0.4573], ["O", 0.8879, 0.7541, 0.6448], ["Ti", 0.3177, 0.5835, 0.5902], ["Ge", 0.8756, 0.2186, 0.539], ["Ge", 0.609, 0.3885, 0.7042], ["O", 0.3026, 0.8918, 0.8195], ["O", 0.5368, 0.8807, 0.8153], ["O", 0.8194, 0.7271, 0.4819], ["O", 0.9787, 0.5971, 0.5268], ["O", 0.2886, 0.6444, 0.9371], ["O", 0.6416, 0.6906, 0.8732], ["O", 0.9771, 0.8063, 0.7449], ["Ti", 0.4147, 0.9273, 0.7852], ["O", 0.2244, 0.7761, 0.6695], ["O", 0.4571, 0.8433, 0.6756], ["Ti", 0.2153, 0.6254, 0.6838], ["Ti", 0.9681, 0.7224, 0.4918], ["O", 0.5281, 0.2358, 0.5708], ["O", 0.5502, 0.0014, 0.7293], ["Ge", 0.7034, 0.9911, 0.9097], ["O", 0.526, 0.5074, 0.9092], ["O", 0.7963, 0.5215, 0.8669], ["O", 0.708, 0.5926, 0.6482], ["Ti", 0.6654, 0.3029, 0.5604], ["O", 0.9436, 0.0873, 0.5257], ["O", 0.6546, 0.4495, 0.5804], ["O", 0.5506, 0.4046, 0.6564], ["O", 0.0447, 0.6395, 0.4491], ["O", 0.7471, 0.4103, 0.7873], ["O", 0.8904, 0.8569, 0.9922], ["Ti", 0.8682, 0.6033, 0.6573], ["Ti", 0.8422, 0.6303, 0.8258], ["O", 0.2019, 0.8659, 0.8972], ["O", 0.3093, 0.1648, 0.6079], ["Ti", 0.3486, 0.6385, 0.7606], ["O", 0.7598, 0.0924, 0.9472], ["O", 0.0962, 0.1328, 0.6651], ["O", 0.1701, 0.0971, 0.8097], ["O", 0.2142, 0.2313, 0.7399], ["O", 0.7851, 0.2181, 0.583], ["O", 0.5969, 0.2436, 0.9638], ["O", 0.4454, 0.8085, 0.8929], ["O", 0.9785, 0.8978, 0.4641], ["O", 0.3312, 0.0992, 0.9456], ["Ti", 0.5215, 0.7378, 0.842], ["Ge", 0.0054, 0.6566, 0.7469], ["O", 0.4059, 0.0944, 0.7771], ["O", 0.6123, 0.1933, 0.8106], ["O", 0.4678, 0.5991, 0.6106], ["Ti", 0.0001, 0.2195, 0.8689], ["O", 0.5675, 0.5016, 0.7367], ["O", 0.0938, 0.6153, 0.8833], ["O", 0.3038, 0.5192, 0.7943], ["O", 0.9519, 0.8439, 0.8994], ["O", 0.954, 0.3015, 0.7483], ["O", 0.8807, 0.3962, 0.4511], ["O", 0.9254, 0.4908, 0.6227], ["O", 0.716, 0.6374, 0.7931], ["O", 0.0044, 0.0879, 0.7393], ["O", 0.8994, 0.243, 0.9089], ["Ti", 0.0805, 0.4664, 0.6358], ["Ge", 0.5944, 0.5192, 0.6232], ["Ge", 0.8441, 0.9068, 0.6397], ["O", 0.8633, 0.3154, 0.9837], ["O", 0.592, 0.5885, 0.452], ["Ge", 0.4505, 0.1194, 0.5926], ["O", 0.9538, 0.5696, 0.7884], ["O", 0.5482, 0.2594, 0.7239], ["O", 0.1654, 0.4391, 0.4955], ["Ti", 0.1488, 0.724, 0.9165], ["Ti", 0.584, 0.1396, 0.7563], ["O", 0.7641, 0.3874, 0.7053], ["Ti", 0.6986, 0.5665, 0.9064], ["O", 0.7457, 0.1353, 0.7496], ["Ti", 0.5254, 0.3507, 0.9272], ["O", 0.3139, 0.1862, 0.4953], ["O", 0.8981, 0.5761, 0.7166], ["O", 0.7512, 0.2722, 0.5102], ["O", 0.904, 0.9976, 0.7988], ["Ti", 0.0569, 0.4625, 0.5356], ["O", 0.3811, 0.4218, 0.4529], ["O", 0.5316, 0.0607, 0.6322], ["O", 0.0824, 0.3577, 0.6764], ["O", 0.1304, 0.4451, 0.9454], ["O", 0.259, 0.7288, 0.5734], ["Ti", 0.8589, 0.4284, 0.7471], ["Ge", 0.297, 0.1825, 0.902], ["O", 0.1621, 0.9477, 0.6013], ["O", 0.4269, 0.9679, 0.4684], ["Ti", 0.8827, 0.1414, 0.7751], ["Ge", 0.1811, 0.8543, 0.5604], ["Ti", 0.0531, 0.9959, 0.4996], ["O", 0.4958, 0.6466, 0.7916], ["O", 0.0485, 0.8363, 0.5328], ["Ge", 0.6093, 0.5266, 0.7866], ["O", 0.5263, 0.6796, 0.9558], ["O", 0.415, 0.3784, 0.9724], ["Ge", 0.4323, 0.65, 0.9138], ["Ge", 0.922, 0.9258, 0.8498], ["O", 0.1586, 0.6374, 0.7404], ["O", 0.4089, 0.6247, 0.8603], ["O", 0.9827, 0.3242, 0.5446], ["O", 0.7325, 0.866, 0.9391], ["O", 0.5512, 0.013, 0.911], ["Ti", 0.128, 0.4507, 0.8915], ["Ti", 0.3095, 0.5098, 0.4937], ["O", 0.8577, 0.224, 0.8261], ["O", 0.2788, 0.4493, 0.8766], ["O", 0.0975, 0.1435, 0.9806], ["O", 0.4301, 0.0196, 0.5527], ["O", 0.4197, 0.2761, 0.8956], ["Ti", 0.081, 0.2263, 0.7104], ["O", 0.1586, 0.2408, 0.8941], ["O", 0.3075, 0.017, 0.6743], ["O", 0.1913, 0.9305, 0.7397], ["Ti", 0.5611, 0.9576, 0.6744], ["O", 0.8038, 0.6355, 0.9428], ["Ge", 0.3566, 0.0436, 0.5066], ["Ti", 0.0541, 0.9386, 0.7647], ["Ti", 0.7018, 0.2975, 0.8333], ["O", 0.3579, 0.5898, 0.7115], ["O", 0.8666, 0.779, 0.8337], ["Ti", 0.3754, 0.441, 0.8338], ["Ti", 0.4047, 0.9512, 0.9167], ["Ge", 0.2774, 0.1817, 0.7855], ["O", 0.3227, 0.0521, 0.8736], ["O", 0.0597, 0.599, 0.6675], ["O", 0.554, 0.4317, 0.8249], ["O", 0.2216, 0.9596, 0.5197], ["O", 0.0261, 0.3736, 0.8564], ["O", 0.6401, 0.1255, 0.4505], ["Ti", 0.8754, 0.7841, 0.941], ["O", 0.1435, 0.4866, 0.5808], ["Ti", 0.7681, 0.2634, 0.9387]]}, "structure_after_r2scan": {"lattice_angstrom": [[11.355, 0.0, 0.0], [0.0, 11.355, 0.0], [0.0, 0.0, 33.191]], "sites_fractional": [["Ga", 0.0093, 0.9923, 0.4187], ["In", 0.2615, 0.2653, 0.4442], ["Ga", 0.9718, 0.4923, 0.4217], ["In", 0.2144, 0.7068, 0.4283], ["Ga", 0.5175, 0.0268, 0.4275], ["In", 0.7469, 0.2615, 0.4396], ["Ga", 0.4993, 0.5018, 0.421], ["In", 0.7187, 0.7032, 0.4347], ["P", 0.1179, 0.3663, 0.3901], ["P", 0.379, 0.1397, 0.3873], ["P", 0.125, 0.8625, 0.382], ["P", 0.3766, 0.6271, 0.3821], ["P", 0.6145, 0.3659, 0.3848], ["P", 0.881, 0.1274, 0.3884], ["P", 0.6143, 0.8667, 0.3899], ["P", 0.8705, 0.6313, 0.3809], ["Ga", 1.0, 0.2465, 0.3451], ["In", 0.257, 0.0053, 0.3437], ["Ga", 0.9962, 0.7482, 0.3411], ["In", 0.2443, 0.4917, 0.343], ["Ga", 0.4975, 0.2487, 0.3428], ["In", 0.7473, 0.9967, 0.3461], ["Ga", 0.4995, 0.753, 0.3436], ["In", 0.7435, 0.4937, 0.3421], ["P", 0.1144, 0.125, 0.2993], ["P", 0.3856, 0.375, 0.2993], ["P", 0.1144, 0.625, 0.2993], ["P", 0.3856, 0.875, 0.2993], ["P", 0.6144, 0.125, 0.2993], ["P", 0.8856, 0.375, 0.2993], ["P", 0.6144, 0.625, 0.2993], ["P", 0.8856, 0.875, 0.2993], ["Ga", 0.0, 0.0, 0.2566], ["In", 0.25, 0.25, 0.2566], ["Ga", 0.0, 0.5, 0.2566], ["In", 0.25, 0.75, 0.2566], ["Ga", 0.5, 0.0, 0.2566], ["In", 0.75, 0.25, 0.2566], ["Ga", 0.5, 0.5, 0.2566], ["In", 0.75, 0.75, 0.2566], ["P", 0.1144, 0.375, 0.2138], ["P", 0.3856, 0.125, 0.2138], ["P", 0.1144, 0.875, 0.2138], ["P", 0.3856, 0.625, 0.2138], ["P", 0.6144, 0.375, 0.2138], ["P", 0.8856, 0.125, 0.2138], ["P", 0.6144, 0.875, 0.2138], ["P", 0.8856, 0.625, 0.2138], ["Ga", 0.0, 0.25, 0.1711], ["In", 0.25, 0.0, 0.1711], ["Ga", 0.0, 0.75, 0.1711], ["In", 0.25, 0.5, 0.1711], ["Ga", 0.5, 0.25, 0.1711], ["In", 0.75, 0.0, 0.1711], ["Ga", 0.5, 0.75, 0.1711], ["In", 0.75, 0.5, 0.1711], ["P", 0.1144, 0.125, 0.1283], ["P", 0.3856, 0.375, 0.1283], ["P", 0.1144, 0.625, 0.1283], ["P", 0.3856, 0.875, 0.1283], ["P", 0.6144, 0.125, 0.1283], ["P", 0.8856, 0.375, 0.1283], ["P", 0.6144, 0.625, 0.1283], ["P", 0.8856, 0.875, 0.1283], ["Ga", 0.0017, 0.999, 0.0867], ["In", 0.2468, 0.2549, 0.0843], ["Ga", 0.0063, 0.4951, 0.0858], ["In", 0.2539, 0.7457, 0.0845], ["Ga", 0.5, 0.0008, 0.0845], ["In", 0.7463, 0.2536, 0.0855], ["Ga", 0.4946, 0.5088, 0.0841], ["In", 0.7461, 0.7496, 0.0831], ["P", 0.1174, 0.3817, 0.0393], ["P", 0.3893, 0.1313, 0.0426], ["P", 0.134, 0.8923, 0.0441], ["P", 0.3726, 0.6194, 0.0365], ["P", 0.6247, 0.397, 0.044], ["P", 0.8813, 0.1189, 0.0469], ["P", 0.6052, 0.8743, 0.0387], ["P", 0.8918, 0.6179, 0.0438], ["Ga", 0.9994, 0.2395, 0.0041], ["In", 0.2367, 0.0415, 0.9948], ["Ga", 0.0087, 0.7639, 0.0124], ["In", 0.2606, 0.4778, 0.9835], ["Ga", 0.5, 0.2741, 0.0071], ["In", 0.7646, 0.9855, 0.0012], ["Ga", 0.469, 0.7675, 0.9948], ["In", 0.7836, 0.4829, 0.994], ["O", 0.0414, 0.7097, 0.96], ["O", 0.2814, 0.6464, 0.4817], ["O", 0.6636, 0.2654, 0.8875], ["O", 0.7147, 0.8762, 0.6593], ["O", 0.3818, 0.8878, 0.9689], ["O", 0.2525, 0.5234, 0.629], ["O", 0.3611, 0.4984, 0.5477], ["O", 0.3291, 0.2736, 0.8098], ["O", 0.0199, 0.0333, 0.8652], ["O", 0.7746, 0.9842, 0.8632], ["Ti", 0.3206, 0.8499, 0.6986], ["Ti", 0.1723, 0.9451, 0.8532], ["O", 0.3905, 0.7683, 0.7488], ["O", 0.7005, 0.4187, 0.9401], ["Ti", 0.2106, 0.0487, 0.6347], ["O", 0.0626, 0.862, 0.8204], ["O", 0.0947, 0.0729, 0.4594], ["O", 0.8991, 0.7344, 0.6396], ["Ti", 0.3451, 0.592, 0.5909], ["Ge", 0.8638, 0.1885, 0.5333], ["Ge", 0.5994, 0.3764, 0.7049], ["O", 0.2831, 0.8554, 0.8241], ["O", 0.5135, 0.8687, 0.8119], ["O", 0.827, 0.7013, 0.485], ["O", 0.9945, 0.5615, 0.5263], ["O", 0.2849, 0.6276, 0.9342], ["O", 0.6394, 0.6884, 0.8744], ["O", 0.0033, 0.7984, 0.7426], ["Ti", 0.3774, 0.8989, 0.7857], ["O", 0.2273, 0.7571, 0.6696], ["O", 0.4639, 0.8176, 0.6738], ["Ti", 0.2197, 0.6032, 0.681], ["Ti", 0.9761, 0.6925, 0.4948], ["O", 0.5308, 0.2217, 0.5709], ["O", 0.5609, 0.9959, 0.719], ["Ge", 0.7009, 0.9813, 0.9084], ["O", 0.5232, 0.4987, 0.9073], ["O", 0.7938, 0.5195, 0.8647], ["O", 0.7191, 0.5786, 0.6517], ["Ti", 0.6671, 0.2908, 0.5602], ["O", 0.9162, 0.0484, 0.5238], ["O", 0.6609, 0.4365, 0.5813], ["O", 0.5491, 0.3986, 0.6564], ["O", 0.0492, 0.6253, 0.4488], ["O", 0.7352, 0.3635, 0.7853], ["O", 0.8909, 0.8554, 0.9891], ["Ti", 0.8827, 0.5875, 0.6584], ["Ti", 0.8666, 0.6178, 0.8255], ["O", 0.184, 0.8497, 0.8991], ["O", 0.311, 0.1441, 0.6065], ["Ti", 0.421, 0.6033, 0.7502], ["O", 0.7553, 0.0817, 0.9462], ["O", 0.0964, 0.1179, 0.6638], ["O", 0.169, 0.0665, 0.8038], ["O", 0.2159, 0.2142, 0.7365], ["O", 0.7923, 0.2086, 0.5804], ["O", 0.5929, 0.2351, 0.9623], ["O", 0.4361, 0.8008, 0.8934], ["O", 0.9748, 0.8792, 0.4615], ["O", 0.3286, 0.0961, 0.9431], ["Ti", 0.5205, 0.7305, 0.8413], ["Ge", 0.0197, 0.6459, 0.7467], ["O", 0.4022, 0.0655, 0.7725], ["O", 0.6024, 0.1572, 0.8101], ["O", 0.4939, 0.6028, 0.6104], ["Ti", 0.9893, 0.2066, 0.8667], ["O", 0.5622, 0.4893, 0.7403], ["O", 0.0764, 0.5996, 0.8824], ["O", 0.348, 0.5076, 0.7851], ["O", 0.9356, 0.8279, 0.8955], ["O", 0.9484, 0.2912, 0.7459], ["O", 0.8692, 0.3971, 0.4462], ["O", 0.9178, 0.4631, 0.6251], ["O", 0.7699, 0.5704, 0.7821], ["O", 0.011, 0.0743, 0.7386], ["O", 0.8938, 0.2268, 0.9076], ["Ti", 0.0758, 0.4409, 0.632], ["Ge", 0.6092, 0.5101, 0.6247], ["Ge", 0.8558, 0.8861, 0.6353], ["O", 0.8602, 0.3112, 0.981], ["O", 0.5946, 0.5883, 0.452], ["Ge", 0.4501, 0.1012, 0.5892], ["O", 0.9944, 0.5814, 0.794], ["O", 0.5416, 0.2487, 0.7255], ["O", 0.1805, 0.4082, 0.4916], ["Ti", 0.1414, 0.7019, 0.9163], ["Ti", 0.5812, 0.1174, 0.7534], ["O", 0.7546, 0.381, 0.7053], ["Ti", 0.6941, 0.5599, 0.9045], ["O", 0.7441, 0.1207, 0.7473], ["Ti", 0.5209, 0.3418, 0.9251], ["O", 0.3133, 0.1779, 0.4952], ["O", 0.911, 0.5615, 0.7181], ["O", 0.7381, 0.253, 0.5078], ["O", 0.9037, 0.9832, 0.7955], ["Ti", 0.0605, 0.4161, 0.5303], ["O", 0.3905, 0.4188, 0.4539], ["O", 0.5334, 0.033, 0.6261], ["O", 0.0897, 0.3444, 0.6753], ["O", 0.1366, 0.4288, 0.9407], ["O", 0.2776, 0.7306, 0.571], ["Ti", 0.8488, 0.4169, 0.7469], ["Ge", 0.2922, 0.1743, 0.8987], ["O", 0.1554, 0.9352, 0.5993], ["O", 0.4138, 0.9579, 0.4638], ["Ti", 0.8819, 0.127, 0.7724], ["Ge", 0.1845, 0.8443, 0.5586], ["Ti", 0.0414, 0.9743, 0.4983], ["O", 0.5486, 0.6355, 0.7941], ["O", 0.0531, 0.8116, 0.5314], ["Ge", 0.6316, 0.4984, 0.7904], ["O", 0.5215, 0.6702, 0.9545], ["O", 0.4128, 0.3695, 0.97], ["Ge", 0.4297, 0.6425, 0.9118], ["Ge", 0.9125, 0.9117, 0.8465], ["O", 0.1602, 0.6035, 0.7329], ["O", 0.4114, 0.6171, 0.8576], ["O", 0.9775, 0.2828, 0.5227], ["O", 0.7247, 0.8551, 0.9377], ["O", 0.5491, 0.0064, 0.9078], ["Ti", 0.1218, 0.4353, 0.8871], ["Ti", 0.3145, 0.5002, 0.4951], ["O", 0.8559, 0.2005, 0.8246], ["O", 0.2649, 0.4453, 0.8643], ["O", 0.0974, 0.143, 0.9782], ["O", 0.4305, 0.0069, 0.5479], ["O", 0.4102, 0.2742, 0.8912], ["Ti", 0.0808, 0.2129, 0.7086], ["O", 0.1551, 0.2326, 0.888], ["O", 0.3062, 0.9899, 0.6721], ["O", 0.2207, 0.9117, 0.7444], ["Ti", 0.5693, 0.9332, 0.6681], ["O", 0.7976, 0.6242, 0.9429], ["Ge", 0.3491, 0.0323, 0.5036], ["Ti", 0.0707, 0.9316, 0.7662], ["Ti", 0.6922, 0.2617, 0.8321], ["O", 0.3708, 0.5676, 0.701], ["O", 0.8483, 0.7696, 0.8281], ["Ti", 0.3781, 0.4162, 0.8288], ["Ti", 0.4049, 0.9448, 0.9165], ["Ge", 0.2767, 0.1559, 0.7812], ["O", 0.3125, 0.0377, 0.8721], ["O", 0.0638, 0.5819, 0.6604], ["O", 0.5575, 0.4062, 0.826], ["O", 0.2156, 0.9489, 0.5175], ["O", 0.0107, 0.3624, 0.8546], ["O", 0.6332, 0.1201, 0.4444], ["Ti", 0.8674, 0.7748, 0.9396], ["O", 0.1172, 0.3991, 0.5792], ["Ti", 0.7623, 0.2535, 0.9377]]}, "definitions": "The barrier for holes is the channel's valence edge less the insulator's, and that for electrons is the insulator's conduction edge less the channel's. By our own rule, the glass's valence edge passes over one filled level for every 20 anions, which in oxides usually puts it 0.2 to 0.7 eV under the highest, and with nitrogen can put it further. Its conduction edge passes over up to as many empty levels that are spread over fewer than ten atoms.", "run_times": ["r²SCAN and HSE06 on the channel's crystal in our DFT code (8 atoms): 85 s on 16 vCPUs (Intel Xeon).", "melt, quench and vibrations of the glass with PET-MAD, 6 runs (108 atoms): 2,069 to 2,757 s each on 4 vCPUs (AMD EPYC).", "r²SCAN relaxation of the glass in our DFT code, 6 runs (108 atoms): 284 to 808 s each on 16 vCPUs (AMD EPYC, Intel Xeon).", "levels of the glass in our DFT code, once with HSE06 and twice with dielectric-dependent PBE0, 6 runs (108 atoms): 368 to 1,168 s each on 16 vCPUs (AMD EPYC, Intel Xeon).", "melt and quench of the insulator on the channel with PET-MAD, 10 runs (238 atoms): 1,126 to 1,318 s each on 16 vCPUs (AMD EPYC).", "r²SCAN relaxation of the stack in our DFT code, 10 runs (238 atoms): 188 to 605 s each on 16 vCPUs (AMD EPYC, Intel Xeon)."]}